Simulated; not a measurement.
{"formula": "TiTa2Ru3", "space_group": "P4/mmm", "property": "electric field gradients and quadrupole couplings", "method": {"name": "r²SCAN", "program": "dft", "known_error": "In our tests on 74 crystals, none a known magnet or with a U, 83 quadrupole couplings lay typically 10% from the measured ones, but small ones can be far off, and in four salts with nearly degenerate d orbitals Fe's Mössbauer splittings were mostly 1.6 to 3 times too large."}, "notes": ["The gradients are for atoms at rest. Vzz is the tensor's principal value of largest size. A coupling is the size of eQVzz/h, for the isotope's tabulated quadrupole moment Q (Stone, IAEA, INDC(NDS)-0833, 2021). A site's number counts its element's sites in the structure's order.", "Spin–orbit coupling is left out, which can move the gradients at and beside Ta. In our tests it moved some heavy elements' by next to nothing, and Bi's in Bi₂Se₃ by over half.", "The gradients are those of the magnetic state, whose order, uneven filling of the orbitals or slight distortion can give a site a gradient or an asymmetry that the structure's symmetry forbids. Where it makes a site's atoms differ, the largest is given. An NQR line leaves out the hyperfine field of that order, which would split it."], "caution": "Some of these results are doubtful; see the notes after them.", "structure": {"cell": {"a": 3.068, "c": 9.721}, "sites": [["Ti", "1a", 0, 0, 0], ["Ta", "2g", 0, 0, 0.3277], ["Ru", "1d", 0.5, 0.5, 0.5], ["Ru", "2h", 0.5, 0.5, 0.1576]], "relaxed_in": "r²SCAN", "starting_structure": "a calculated one from the Alexandria database"}, "values": {"sites": {"Ti": {"Vzz_1e21_V_per_m2": -0.62, "asymmetry": 0.0, "Vzz_axis": "along c", "isotope": "49Ti", "quadrupole_coupling_size_MHz": 3.69, "highest_NQR_line_MHz": 0.79}, "Ta": {"Vzz_1e21_V_per_m2": 2.17, "asymmetry": 0.0, "isotope": "181Ta", "quadrupole_coupling_size_MHz": 167, "highest_NQR_line_MHz": 35.7}, "Ru1": {"Vzz_1e21_V_per_m2": 0.78, "asymmetry": 0.0, "isotope": "101Ru", "quadrupole_coupling_size_MHz": 8.68, "highest_NQR_line_MHz": 2.61}, "Ru2": {"Vzz_1e21_V_per_m2": 2.23, "asymmetry": 0.0, "isotope": "101Ru", "quadrupole_coupling_size_MHz": 24.8, "highest_NQR_line_MHz": 7.45}}}, "ground_state": {"method": "r²SCAN", "program": "dft", "energy_above_hull_meV_per_atom": 53, "magnetic_order": "antiferromagnetic", "kind_of_order_is_decided_in_this_method": false}, "notes_on_the_results": {"notes": ["At Ti, a coarser mesh of k-points changes the gradient by 19%.", "At Ta, Ru1 and Ru2, a coarser mesh of k-points may change the gradient by up to a quarter, or by 0.04 × 10²¹ V/m² where it is small.", "The remaining notes are on the crystal's structure and ground state.", "The magnetic order is undecided, since the lowest states are too close to rank with confidence. DFT often gives a metal weak moments that the real one lacks, so this one's may not be real."]}, "run_times": {"this_property": ["r²SCAN single point with electric field gradients, 2 runs (12 atoms, spin-polarised): 26 s (512 k-points) and 40 s (1,024 k-points) on 16 vCPUs (AMD EPYC)."]}}